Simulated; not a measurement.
{"fragment": "COOH", "formula": "CHO2", "covered_by": "acac*, 3 in the cell, or 1.7 a nm²", "abbreviations": {"acac": "acetylacetonate, C5H7O2"}, "face": "Rh(211)", "about": "Part of a network of reactions for the thermal atomic layer deposition of Rh on itself. The slab was cut from the crystal at rev-vdW-DF2's lattice (a = 3.811 Å), and is 8.4 Å thick, with its lowest 50% of atoms held. It has (111) terraces three atoms wide, between (100) steps. In rev-vdW-DF2's tests of this slab with Cl, CO and an adatom, a finer k-mesh than the energies' moved an energy of adsorption by up to 0.02 eV (1.3%), a wider cell (where the site was the same) by 0.006 eV (0.4%), and more held layers by 0.03 eV (1.7%), where the percentages are of those energies' mean size. The clean slab has no moment in rev-vdW-DF2, but r²SCAN+rVV10 has a magnetic state that is 2 meV an atom lower, which isn't used.", "method": "Plane-wave PAW DFT in our DFT code. rev-vdW-DF2 made the structures and vibrations, from starts that learned potentials proposed, and r²SCAN+rVV10, optB88-vdW and RPBE are single points on those structures. optB88-vdW is close kin to rev-vdW-DF2, so their agreement shows little. RPBE has no dispersion, so it binds large fragments too weakly, to the slab and to each other. A star marks what is adsorbed. Energies are electronic, with no zero-point energy unless they say so. PET-MAD ran with D3 dispersion. The slab is Rh120, with its lowest 60 atoms held, in a cell of 1.78 nm² by 25 Å, with a dipole correction. Its k-mesh is 2×2 shifted for structures and 2×2 shifted for energies, which are extrapolated from a Gaussian smearing of 0.2 eV. Each energy had a search for lower electronic states. rev-vdW-DF2's also tested for a magnet, and the other methods have spin only where it found one. In a bond or a structure the slab's atoms are marked (s) and the layer's (l), and z is from the slab's highest atom under the layer alone. Atoms count as bonded within 1.22 times the sum of their covalent radii plus 0.1 Å, and hollows of different stacking aren't told apart. Wavenumbers are with the slab held still, so by the reduced mass the stretch of a bond to one of its atoms is too low, by up to about half where that atom is much the lighter. The layer is held still too, so the stretch of a heavy atom's bond to one of its light atoms can be several times too low. The layer's copies are spectators, and whatever the equation names is added to them. Every structure has that same count, which stay whole on the slab but are arranged anew, and its energy is taken against the layer alone, as its own search arranged it, which needn't be the lowest way. What is added can squeeze the spectators into the rest of a small cell, which can cost more than on a wide face at this coverage. Only a metal atom that is added, bare or in a complex, may bond to spectators, and not if one of its ligands is their like. Any other bond to one counts as another species, and so as another step. Whether such a layer would form, or last at a process's temperature, isn't tested here.", "the_layer_alone_in_rev-vdW-DF2": {"copies_by_their_bonds": {"C to 1 Rh (×2); O to 1 Rh (×2)": 2, "C to 1 Rh (×3); O to 1 Rh (×2)": 1}}, "known_errors": ["Against 9 binding energies of H, O and small molecules on Ru, Rh and Ir, derived from measurements, the mean absolute error was 0.33 eV (29% of the mean size) in rev-vdW-DF2, 0.49 (43%) in r²SCAN+rVV10, 0.33 (29%) in optB88-vdW and 0.29 (25%) in RPBE. In rev-vdW-DF2, all of them were too strong. RPBE's error is mostly that of NH₃ and two alkanes, which it binds too weakly or not at all. In rev-vdW-DF2, 7 differences between them of over 0.2 eV (0.61 on average) were 25% off, and 100% had the right sign. So rev-vdW-DF2 missed our pass mark (0.2 eV and 25%, with differences under 50% off and 85% right in sign). Trends between faces are barely tested. No measured case had a halogen, a precursor or a large ligand, or was on Mo or a compound.", "That check is of clean faces. Among spectators only two values were checked, water's binding among O on Ru and CO's barrier to burning among O on Rh (with 0.44 of a layer, against the measured 0.5), and the mean absolute error was 0.18 eV (20% of the mean size) in rev-vdW-DF2, 0.33 (37%) in r²SCAN+rVV10, 0.18 (21%) in optB88-vdW and 0.27 (30%) in RPBE. These are too few for a pass.", "A lower arrangement may exist. A fragment that is no step's reactant has seldom had such a start.", "Of 161 random states and tops on covered faces, a search twice as long from another seed found one lower by over 0.1 eV for 29 (18%), by 1.12 eV at most, and only a higher one for 25. It found one for 1 of the 2 that had none.", "In 14 random cases with no spin in the narrower cells, VASP's r²SCAN+rVV10 gave the saddles' heights over their two ends within 0.008 eV of this program's on average (1.0% of their mean size), and 0.04 eV at worst."], "search": "The learned potential PET-MAD relaxed 66 starts, and then 32 changes to the lowest. Some were set aside, as it bonded to a spectator (5 starts); a spectator broke up (2 starts). Another learned potential relaxed the lowest again. DFT relaxed 4 of the proposed structures.", "reaction": "2 H2O(g) + CH4(g) → COOH* + 3.5 H2(g)", "its_energy_eV": {"covered": {"rev-vdW-DF2": 0.65, "r²SCAN+rVV10": 0.74, "optB88-vdW": 0.57, "RPBE": 1.5, "range": "0.93 eV, 108% of their mean size (0.17 eV without RPBE)", "signs": "agree"}, "clean": {"rev-vdW-DF2": 0.97, "r²SCAN+rVV10": 1.05, "optB88-vdW": 0.89, "RPBE": 1.69}}, "rise_from_the_clean_face_eV": {"rev-vdW-DF2": -0.32, "r²SCAN+rVV10": -0.31, "optB88-vdW": -0.32, "RPBE": -0.19, "range": "0.13 eV, 46% of their mean size (0.01 eV without RPBE)", "signs": "agree"}, "in_rev-vdW-DF2": {"bonded": "O to 1 Rh; C to 1 Rh", "bonded_on_the_clean_face": "O to 1 Rh; C to 1 Rh", "bonds_to_the_slab_Å": {"O1–Rh(s)": [2.15], "C2–Rh(s)": [1.96]}, "own_bonds_Å": {"O1–C2": 1.26, "C2–O3": 1.32, "O3–H4": 1.01}, "bader_charge_e": -0.24, "bader_charges_e": {"O1": -1.07, "C2": 1.32, "O3": -1.11, "H4": 0.62}, "work_function_eV": {"the_layer_alone": 4.52, "with_it": 4.66}, "wavenumbers_cm-1": "58 138 158 287 338 498 719 900 1169 1286 1460 3042", "to_the_nearest_spectators_Å": ["H4–O(l) 1.78", "O1–H(l) 4.01", "C2–H(l) 4.17"], "structure_Å": "O1 0.00 0.00 1.98; C2 0.18 -1.23 1.78; O3 0.36 -2.02 2.83; H4 0.48 -2.97 2.54; Rh(s) -0.28 0.76 -0.02; Rh(s) 0.19 -1.84 -0.08; O(l) 0.70 -4.68 2.09; H(l) 2.90 2.68 2.68; H(l) 4.33 -1.56 2.03"}, "notes": ["Some of the clean face's values are from a cell of another width."], "run_times": ["a search for a fragment's layers with the learned potential PET-MAD (260 atoms): 11,988 s on 16 vCPUs (AMD EPYC).", "anneals by molecular dynamics, and relaxations with a learned potential, and not DFT (162 atoms): 139 s on one shared H100.", "relaxations with a learned potential, and not DFT, 2 runs (162 to 166 atoms): 3 to 5 s each on one shared H100.", "rev-vdW-DF2 relaxation of a slab in our DFT code, 8 runs (162 to 166 atoms): 449 to 1,946 s each on 16 vCPUs (AMD EPYC, Intel Xeon).", "rev-vdW-DF2 single point on a slab in our DFT code, with a search for lower electronic states, 4 runs (162 to 166 atoms): 250 to 745 s each on 16 vCPUs (AMD EPYC, Intel Xeon).", "a search for a fragment's poses with the learned potential PET-MAD (124 atoms): 1,204 s on 16 vCPUs (Intel Xeon).", "a search for a fragment's poses among spectators with the learned potential PET-MAD (166 atoms): 814 s on 16 vCPUs (AMD EPYC).", "r²SCAN+rVV10 single point on a slab in our DFT code, with a search for lower electronic states, 2 runs (162 to 166 atoms): 286 to 842 s each on 16 vCPUs (AMD EPYC, Intel Xeon).", "optB88-vdW single point on a slab in our DFT code, with a search for lower electronic states, 2 runs (162 to 166 atoms): 106 to 149 s each on 16 vCPUs (AMD EPYC, Intel Xeon).", "RPBE single point on a slab in our DFT code, with a search for lower electronic states, 2 runs (162 to 166 atoms): 118 to 128 s each on 16 vCPUs (Intel Xeon).", "rev-vdW-DF2 force constants of an adsorbate by finite differences in our DFT code (166 atoms): 1,838 s on 16 vCPUs (Intel Xeon)."]}